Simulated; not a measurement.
{"formula": "VAuGa", "space_group": "P2_1/m", "property": "Bader charges", "method": {"name": "r²SCAN, with Bader's analysis of the density", "program": "our DFT code", "known_error": "In our tests on over 100 crystals, our DFT code's and VASP's mean charges of an element differed by 0.01 e in the median, and by about 0.3 e at most, in perchlorates, where our DFT code's match a calculation with all the electrons."}, "notes": ["A Bader charge is not an oxidation state: in a salt it's usually smaller, and in an alloy it also counts how the atoms share the space.", "Our own script averages the atoms' charges, and gives any maximum of the density on a bond between two like atoms of a non-metal or metalloid to those atoms.", "Electrons between the atoms, as in an electride, count as an atom's unless the density has a maximum there.", "The values leave out spin–orbit coupling.", "The remaining notes are on the crystal's structure and ground state.", "r²SCAN's large moments on V made several metals' volumes over 5% too large in our tests."], "caution": "The crystal's structure or ground state is in some doubt; see the notes after the results.", "structure": {"cell": {"a": 4.055, "b": 3.621, "c": 6.55, "beta": 101.96}, "sites": [["V", "2e", 0.2458, 0.25, 0.498], ["Au", "2e", 0.8379, 0.25, 0.8292], ["Ga", "2e", 0.6566, 0.25, 0.1917]], "relaxed_in": "r²SCAN", "starting_structure": "a calculated one from the Alexandria database"}, "values": {"mean_charges_e": {"V": 0.82, "Au": -1.0, "Ga": 0.19}, "mean_basin_volumes_Å3": {"V": 11.6, "Au": 21.2, "Ga": 14.2}}, "ground_state": {"method": "r²SCAN", "program": "our DFT code", "energy_above_hull_meV_per_atom": 0, "magnetic_order": "antiferromagnetic"}, "notes_on_the_results": {"notes": ["The remaining notes are on the crystal's structure and ground state.", "Only some starts reach its moments, and DFT often gives such a metal moments that the real one lacks, so this one's may not be real."]}, "run_times": {"this_property": ["Our DFT code, r²SCAN single point with Bader charges (6 atoms, 910 k-points, spin-polarised): 82 s on 16 vCPUs (Intel Xeon)."]}}